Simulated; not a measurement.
{"material": "V(110) on Ta₃N₅(110) (pseudobrookite structure)", "family": "metal films on ceramics with which they would react", "design": {"metal": "V(110)", "substrate": "Ta3N5(110)"}, "interface": "V(110) on Ta₃N₅(110) (pseudobrookite structure)", "metal_structure": "bcc", "model": "A clean film on a clean face, at 0 K. It is strained to a common cell with at least six of its atoms to a layer, and never to a smaller one or a multiple of that, even where the two lattices match, so it usually meets the face at many different sites. The work of adhesion is the work to part them, or twice the metal's surface energy if that is less. The contact angle follows from it by the Young–Dupré equation.", "method": "r²SCAN+rVV10 with PAW at 450 eV, in the DFT code. The learned potential PET-MAD searched for the face's reconstruction and the film's placing, and DFT relaxed the lowest that it found, with the ceramic's lower half held and the film's outer layers rigid. There is no dipole correction. Each material's crystal and surface energy, and an insulator's band edges, were calculated once beforehand, and aren't among this design's timed runs.", "check_against_measurements": {"summary": "This method failed its check. On 45 pairs that would react, changes in the work of adhesion were 1.3 J/m² from those of liquid drops, mostly read at second hand, where 0.45 was allowed and predicting none gives 0.94. Under half of the large changes had the right sign. The drops' works were divided by 0.78, for temperature. A real drop lies on the products of its reaction, while this film lies on the unreacted crystal. The angle was not scored, and the height and any barrier are unchecked.", "properties": {}}, "warnings": ["A barrier below about 1 eV may be no barrier at all, since r²SCAN's Fermi level stops near its own conduction edge, which lies up to 0.8 eV below HSE06's."], "work_of_adhesion_J_per_m2": 3.87, "work_to_part_J_per_m2": 3.87, "work_to_part_before_sides_relax_J_per_m2": 7.86, "work_to_part_by_PET_MAD_J_per_m2": 3.52, "given_back_as_sides_relax_J_per_m2": {"film": 0.32, "ceramic": 3.67}, "contact_angle_degrees": 71, "metal_surface_energy_J_per_m2": 2.92, "ceramic_surface_energy_mean_of_both_faces_J_per_m2": 1.48, "first_layer_above_highest_ceramic_atom_angstrom": 1.08, "first_layer_to_nearest_ceramic_atom": {"V–N": {"least_angstrom": 1.91, "mean_angstrom": 2.04, "film_atoms": 18, "film_atoms_near_the_least": 17, "near_means_within_angstrom": 0.35}, "V–Ta": {"least_angstrom": 2.52, "mean_angstrom": 2.77, "film_atoms": 18, "film_atoms_near_the_least": 11, "near_means_within_angstrom": 0.35}}, "in_the_top_angstrom_of_a_cell_of_the_bare_face": "5 N and 3 Ta", "area_angstrom2": 112.4, "film_principal_strains": [0.0432, -0.0438], "angle_as_laid_between_film_shortest_in_plane_bond_and_face_shortest_repeat_degrees": 25.1, "k_mesh": [3, 3, 1], "electron_barrier_with_HSE06_edges_eV": 0.28, "ceramic_HSE06_gap_on_its_mesh_eV": 2.29, "barrier_range_over_the_middle_atoms_eV": 0.32, "barrier_definition": "The bulk's HSE06 conduction edge, lined up on the electrostatic potential at the slab's middle atoms, less the slab's r²SCAN+rVV10 Fermi level. The range is the span of those atoms' line-ups. That span is between single sites of a thin, relaxed slab, and isn't the mean's error. In 173 test designs the innermost atoms alone moved the mean by at most about 0.25 eV.", "bulk_HSE06_and_r2SCAN_edges_seconds_on_16_CPUs": 50, "crystals": ["Ta₃N₅ is indexed in Cmcm, with a = 3.869 Å, b = 10.242 Å, c = 10.269 Å, as DFT relaxed it. It started from the Crystallography Open Database's entry 1005006, which PET-MAD relaxed first."], "structure_relaxed_by_PET_MAD": {"cell_angstrom": [[-10.269, 0.0, 0.0], [0.0, -10.948, 0.0], [0.0, 0.0, 28.2]], "elements": ["N", "N", "N", "N", "N", "N", "Ta", "Ta", "Ta", "Ta", "Ta", "Ta", "N", "N", "N", "N", "N", "N", "N", "N", "Ta", "Ta", "Ta", "Ta", "Ta", "Ta", "N", "N", "N", "N", "N", "N", "N", "N", "N", "N", "N", "N", "Ta", "Ta", "Ta", "Ta", "Ta", "Ta", "N", "N", "N", "N", "N", "N", "N", "N", "Ta", "Ta", "Ta", "Ta", "Ta", "Ta", "N", "N", "N", "N", "N", "N", "N", "N", "N", "N", "N", "N", "Ta", "Ta", "Ta", "Ta", "Ta", "Ta", "N", "N", "N", "N", "N", "N", "N", "N", "Ta", "Ta", "Ta", "Ta", "Ta", "Ta", "N", "N", "N", "N", "N", "N", "V", "V", "V", "V", "V", "V", "V", "V", "V", "V", "V", "V", "V", "V", "V", "V", "V", "V", "V", "V", "V", "V", "V", "V", "V", "V", "V", "V", "V", "V", "V", "V", "V", "V", "V", "V", "V", "V", "V", "V", "V", "V", "V", "V", "V", "V", "V", "V", "V", "V", "V", "V", "V", "V", "V", "V", "V", "V", "V", "V", "V", "V", "V", "V", "V", "V", "V", "V", "V", "V", "V", "V"], "positions_angstrom": [[-0.776, -5.438, 5.5], [-0.776, -10.912, 5.5], [-4.36, -5.437, 5.501], [-4.36, -10.912, 5.501], [-7.702, -0.649, 5.829], [-7.702, -6.123, 5.829], [-2.567, -0.796, 6.057], [-2.567, -6.27, 6.057], [-5.754, -1.331, 6.212], [-5.754, -6.806, 6.212], [-9.651, -1.332, 6.213], [-9.651, -6.806, 6.213], [-1.256, -2.356, 6.431], [-1.256, -7.831, 6.431], [-3.881, -2.359, 6.414], [-3.881, -7.834, 6.414], [-9.062, -3.269, 6.679], [-9.062, -8.743, 6.679], [-6.342, -3.267, 6.684], [-6.342, -8.741, 6.684], [-4.527, -4.023, 7.017], [-4.527, -9.497, 7.017], [-0.609, -4.025, 7.02], [-0.609, -9.499, 7.02], [-7.702, -4.616, 7.236], [-7.702, -10.09, 7.236], [-2.568, -5.123, 7.558], [-2.568, -10.597, 7.558], [-9.551, -0.318, 7.774], [-9.551, -5.792, 7.774], [-5.855, -0.319, 7.775], [-5.855, -5.794, 7.775], [-0.764, -3.889, 9.109], [-0.764, -9.363, 9.109], [-4.371, -3.889, 9.109], [-4.371, -9.363, 9.109], [-7.702, -4.581, 9.326], [-7.702, -10.056, 9.326], [-2.568, -4.945, 9.588], [-2.568, -10.419, 9.588], [-5.751, -0.095, 9.769], [-5.751, -5.569, 9.769], [-9.652, -0.095, 9.769], [-9.652, -5.569, 9.769], [-1.223, -0.923, 10.082], [-1.223, -6.397, 10.082], [-3.912, -0.923, 10.082], [-3.912, -6.397, 10.082], [-9.062, -1.82, 10.347], [-9.056, -7.291, 10.451], [-6.346, -1.834, 10.358], [-6.336, -7.306, 10.434], [-4.484, -2.672, 10.653], [-4.507, -8.172, 10.662], [-0.67, -2.682, 10.665], [-0.66, -8.172, 10.717], [-7.74, -3.234, 10.765], [-7.731, -8.765, 10.869], [-2.55, -3.566, 11.146], [-2.505, -9.16, 11.198], [-9.538, -4.294, 11.387], [-9.517, -9.808, 11.48], [-5.934, -4.319, 11.344], [-5.912, -9.834, 11.4], [-0.722, -2.269, 12.807], [-0.75, -7.863, 12.913], [-4.439, -2.536, 12.743], [-4.314, -8.17, 12.739], [-7.782, -2.976, 12.814], [-7.669, -8.556, 12.922], [-2.534, -3.297, 13.295], [-2.452, -9.059, 13.34], [-5.989, -3.742, 13.24], [-5.837, -9.39, 13.396], [-9.701, -3.767, 13.363], [-9.645, -9.266, 13.507], [-1.25, -4.026, 14.823], [-1.007, -9.566, 14.942], [-3.031, -5.244, 13.616], [-3.867, -10.128, 14.771], [-9.373, -0.277, 14.729], [-9.38, -5.732, 14.116], [-6.541, 0.143, 14.833], [-6.144, -5.55, 14.033], [-4.739, -1.021, 14.168], [-4.384, -6.588, 13.936], [-1.112, -0.67, 14.064], [-1.146, -6.171, 14.112], [-7.782, -1.518, 14.322], [-7.724, -6.806, 14.035], [-2.802, -1.724, 14.676], [-2.769, -7.542, 14.992], [-8.913, -3.133, 15.152], [-8.668, -8.282, 15.22], [-6.076, -2.582, 15.037], [-5.745, -7.998, 15.104], [-11.86, -17.733, 16.507], [-12.826, -20.178, 16.174], [-10.824, -10.924, 16.42], [-12.021, -13.417, 16.204], [-13.168, -15.785, 15.894], [-14.566, -18.29, 16.422], [-15.578, -20.69, 16.183], [-13.683, -11.566, 16.326], [-14.874, -14.067, 16.242], [-16.218, -16.57, 16.143], [-17.412, -18.887, 16.496], [-18.409, -21.188, 16.14], [-16.575, -12.105, 16.475], [-17.671, -14.571, 16.309], [-19.264, -17.224, 16.258], [-10.135, -19.472, 16.406], [-19.503, -12.679, 16.488], [-10.235, -15.178, 16.228], [-10.167, -17.34, 18.468], [-11.386, -19.81, 18.53], [-9.548, -10.637, 18.478], [-10.659, -13.125, 18.439], [-11.833, -15.53, 18.381], [-13.062, -17.973, 18.531], [-14.176, -20.412, 18.443], [-12.411, -11.294, 18.432], [-13.478, -13.725, 18.372], [-14.683, -16.131, 18.338], [-15.903, -18.573, 18.529], [-16.995, -20.993, 18.453], [-15.202, -11.889, 18.44], [-16.338, -14.338, 18.432], [-17.587, -16.748, 18.395], [-18.79, -19.194, 18.545], [-18.057, -12.5, 18.47], [-19.223, -14.924, 18.48], [-11.566, -17.665, 20.596], [-12.706, -20.098, 20.596], [-10.995, -10.974, 20.596], [-12.136, -13.408, 20.596], [-13.277, -15.84, 20.596], [-14.418, -18.274, 20.596], [-15.559, -20.706, 20.596], [-13.848, -11.583, 20.596], [-14.988, -14.016, 20.596], [-16.13, -16.449, 20.596], [-17.27, -18.882, 20.596], [-18.412, -21.315, 20.596], [-16.7, -12.191, 20.596], [-17.841, -14.624, 20.596], [-18.982, -17.057, 20.596], [-9.854, -19.49, 20.596], [-19.553, -12.799, 20.596], [-10.424, -15.232, 20.596], [-10.139, -17.361, 22.7], [-11.28, -19.794, 22.7], [-9.569, -10.67, 22.7], [-10.71, -13.103, 22.7], [-11.851, -15.536, 22.7], [-12.992, -17.969, 22.7], [-14.133, -20.402, 22.7], [-12.421, -11.279, 22.7], [-13.562, -13.712, 22.7], [-14.703, -16.145, 22.7], [-15.844, -18.578, 22.7], [-16.985, -21.011, 22.7], [-15.274, -11.887, 22.7], [-16.415, -14.32, 22.7], [-17.556, -16.753, 22.7], [-18.697, -19.186, 22.7], [-18.126, -12.495, 22.7], [-19.267, -14.928, 22.7]]}, "structure_relaxed_by_DFT": {"cell_angstrom": [[-10.269, 0.0, 0.0], [0.0, -10.948, 0.0], [0.0, 0.0, 28.2]], "elements": ["N", "N", "N", "N", "N", "N", "Ta", "Ta", "Ta", "Ta", "Ta", "Ta", "N", "N", "N", "N", "N", "N", "N", "N", "Ta", "Ta", "Ta", "Ta", "Ta", "Ta", "N", "N", "N", "N", "N", "N", "N", "N", "N", "N", "N", "N", "Ta", "Ta", "Ta", "Ta", "Ta", "Ta", "N", "N", "N", "N", "N", "N", "N", "N", "Ta", "Ta", "Ta", "Ta", "Ta", "Ta", "N", "N", "N", "N", "N", "N", "N", "N", "N", "N", "N", "N", "Ta", "Ta", "Ta", "Ta", "Ta", "Ta", "N", "N", "N", "N", "N", "N", "N", "N", "Ta", "Ta", "Ta", "Ta", "Ta", "Ta", "N", "N", "N", "N", "N", "N", "V", "V", "V", "V", "V", "V", "V", "V", "V", "V", "V", "V", "V", "V", "V", "V", "V", "V", "V", "V", "V", "V", "V", "V", "V", "V", "V", "V", "V", "V", "V", "V", "V", "V", "V", "V", "V", "V", "V", "V", "V", "V", "V", "V", "V", "V", "V", "V", "V", "V", "V", "V", "V", "V", "V", "V", "V", "V", "V", "V", "V", "V", "V", "V", "V", "V", "V", "V", "V", "V", "V", "V"], "positions_angstrom": [[-0.776, -5.438, 5.5], [-0.776, -10.912, 5.5], [-4.36, -5.437, 5.501], [-4.36, -10.912, 5.501], [-7.702, -0.649, 5.829], [-7.702, -6.123, 5.829], [-2.567, -0.796, 6.057], [-2.567, -6.27, 6.057], [-5.754, -1.331, 6.212], [-5.754, -6.806, 6.212], [-9.651, -1.332, 6.213], [-9.651, -6.806, 6.213], [-1.256, -2.356, 6.431], [-1.256, -7.831, 6.431], [-3.881, -2.359, 6.414], [-3.881, -7.834, 6.414], [-9.062, -3.269, 6.679], [-9.062, -8.743, 6.679], [-6.342, -3.267, 6.684], [-6.342, -8.741, 6.684], [-4.527, -4.023, 7.017], [-4.527, -9.497, 7.017], [-0.609, -4.025, 7.02], [-0.609, -9.499, 7.02], [-7.702, -4.616, 7.236], [-7.702, -10.09, 7.236], [-2.568, -5.123, 7.558], [-2.568, -10.597, 7.558], [-9.551, -0.318, 7.774], [-9.551, -5.792, 7.774], [-5.855, -0.319, 7.775], [-5.855, -5.794, 7.775], [-0.764, -3.889, 9.109], [-0.764, -9.363, 9.109], [-4.371, -3.889, 9.109], [-4.371, -9.363, 9.109], [-7.702, -4.581, 9.326], [-7.702, -10.056, 9.326], [-2.568, -4.945, 9.588], [-2.568, -10.419, 9.588], [-5.751, -0.095, 9.769], [-5.751, -5.569, 9.769], [-9.652, -0.095, 9.769], [-9.652, -5.569, 9.769], [-1.223, -0.923, 10.082], [-1.223, -6.397, 10.082], [-3.912, -0.923, 10.082], [-3.912, -6.397, 10.082], [-9.061, -1.83, 10.32], [-9.051, -7.298, 10.416], [-6.354, -1.836, 10.33], [-6.336, -7.302, 10.439], [-4.497, -2.665, 10.667], [-4.509, -8.16, 10.673], [-0.658, -2.669, 10.661], [-0.648, -8.157, 10.724], [-7.725, -3.223, 10.789], [-7.735, -8.747, 10.871], [-2.554, -3.571, 11.116], [-2.505, -9.147, 11.154], [-9.55, -4.304, 11.362], [-9.508, -9.824, 11.436], [-5.923, -4.33, 11.344], [-5.908, -9.835, 11.376], [-0.758, -2.338, 12.767], [-0.733, -7.927, 12.86], [-4.461, -2.549, 12.718], [-4.292, -8.198, 12.73], [-7.77, -3.004, 12.81], [-7.674, -8.571, 12.901], [-2.58, -3.344, 13.281], [-2.447, -9.132, 13.308], [-5.982, -3.756, 13.316], [-5.832, -9.351, 13.396], [-9.689, -3.769, 13.368], [-9.637, -9.31, 13.538], [-1.249, -4.043, 14.795], [-1.026, -9.587, 14.913], [-2.94, -5.302, 13.419], [-3.832, -10.104, 14.842], [-9.379, -0.276, 14.606], [-9.343, -5.746, 13.983], [-6.528, 0.148, 14.758], [-6.087, -5.619, 13.938], [-4.713, -0.948, 14.102], [-4.291, -6.585, 13.903], [-1.147, -0.682, 13.968], [-1.094, -6.212, 14.06], [-7.762, -1.525, 14.312], [-7.69, -6.813, 13.979], [-2.844, -1.738, 14.648], [-2.735, -7.547, 14.97], [-8.868, -3.201, 15.142], [-8.651, -8.31, 15.174], [-6.047, -2.541, 15.026], [-5.71, -7.985, 15.082], [-11.864, -17.679, 16.47], [-12.836, -20.154, 16.166], [-10.824, -10.924, 16.349], [-11.978, -13.366, 16.178], [-13.13, -15.808, 15.909], [-14.584, -18.244, 16.387], [-15.591, -20.668, 16.174], [-13.676, -11.557, 16.313], [-14.772, -14.032, 16.138], [-16.159, -16.532, 16.059], [-17.428, -18.856, 16.438], [-18.429, -21.169, 16.103], [-16.552, -12.064, 16.434], [-17.64, -14.539, 16.322], [-19.228, -17.19, 16.209], [-10.157, -19.434, 16.341], [-19.483, -12.663, 16.418], [-10.242, -15.133, 16.231], [-10.172, -17.305, 18.42], [-11.364, -19.767, 18.455], [-9.554, -10.604, 18.429], [-10.662, -13.072, 18.392], [-11.829, -15.488, 18.338], [-13.073, -17.94, 18.5], [-14.168, -20.394, 18.396], [-12.402, -11.26, 18.403], [-13.475, -13.7, 18.327], [-14.674, -16.114, 18.268], [-15.914, -18.541, 18.472], [-17.011, -20.964, 18.411], [-15.194, -11.87, 18.412], [-16.313, -14.31, 18.392], [-17.578, -16.717, 18.346], [-18.779, -19.138, 18.473], [-18.057, -12.456, 18.44], [-19.21, -14.887, 18.435], [-11.569, -17.628, 20.491], [-12.71, -20.061, 20.491], [-10.998, -10.937, 20.491], [-12.139, -13.37, 20.491], [-13.28, -15.803, 20.491], [-14.421, -18.236, 20.491], [-15.562, -20.669, 20.491], [-13.851, -11.545, 20.491], [-14.992, -13.978, 20.491], [-16.133, -16.411, 20.491], [-17.274, -18.844, 20.491], [-18.415, -21.277, 20.491], [-16.703, -12.154, 20.491], [-17.844, -14.586, 20.491], [-18.985, -17.02, 20.491], [-9.857, -19.452, 20.491], [-19.556, -12.762, 20.491], [-10.428, -15.195, 20.491], [-10.142, -17.324, 22.596], [-11.284, -19.757, 22.596], [-9.572, -10.633, 22.596], [-10.713, -13.066, 22.596], [-11.854, -15.499, 22.596], [-12.995, -17.932, 22.596], [-14.136, -20.365, 22.596], [-12.424, -11.241, 22.596], [-13.566, -13.674, 22.596], [-14.707, -16.107, 22.596], [-15.848, -18.54, 22.596], [-16.989, -20.973, 22.596], [-15.277, -11.849, 22.596], [-16.418, -14.282, 22.596], [-17.559, -16.715, 22.596], [-18.7, -19.148, 22.596], [-18.13, -12.458, 22.596], [-19.271, -14.891, 22.596]]}, "notes_on_the_results": {"warnings": ["Relaxed from where they part, the two sides would give 4.33 J/m². The work to part is less, since a side lies lower when it's relaxed as it was first made.", "The ceramic itself would cleave for less than the work of adhesion, at 2.95 J/m².", "By PET-MAD's energies of known phases, these two would react, by 0.40 eV an atom. This is their contact before any new phase has grown."]}, "run_times": ["search of a film's placings with PET-MAD (168 atoms): 401 s on 16 vCPUs (AMD EPYC).", "r²SCAN+rVV10 relaxation of a slab, 6 runs (72 to 168 atoms): 64 to 2,488 s each on 16 vCPUs (Intel Xeon).", "r²SCAN+rVV10 levels of a slab (168 atoms): 207 s on 16 vCPUs (Intel Xeon)."]}